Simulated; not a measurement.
{"formula": "NaTl2RuCl6", "space_group": "Fm-3m", "property": "a calculation that gave no result", "of": {"calculation": "a calculation of field gradients", "settings": {"element": "Cl", "spin_orbit": false}}, "method": {"name": "a calculation of field gradients, for the crystal as relaxed in r²SCAN+rVV10", "program": "dft"}, "notes": ["The remaining notes are on the crystal's structure and ground state.", "Without a U, the gap in r²SCAN+rVV10 of a compound with moments on an open d shell can be several times too narrow.", "The magnetic orders were compared without spin–orbit coupling, which is strong on Ru, and can change which is lowest.", "r²SCAN+rVV10 can choose the wrong magnetic order, or give one to a crystal that really has none."], "caution": "The crystal's structure or ground state is in some doubt; see the notes after the results.", "structure": {"cell": {"a": 9.983}, "sites": [["Na", "4a", 0, 0, 0], ["Tl", "8c", 0.25, 0.25, 0.25], ["Ru", "4b", 0.5, 0.5, 0.5], ["Cl", "24e", 0.2643, 0, 0]], "relaxed_in": "r²SCAN+rVV10", "starting_structure": "a calculated one from the Alexandria database"}, "ground_state": {"method": "r²SCAN+rVV10", "program": "dft", "energy_above_hull_meV_per_atom": 38, "magnetic_order": "ferromagnetic", "kind_of_order_is_decided_in_this_method": false}, "notes_on_the_results": {"notes": ["The electrons settled in another state when they were calculated again.", "The remaining notes are on the crystal's structure and ground state.", "A distortion to a lower symmetry strains the crystal by up to 0.4% and shifts atoms by up to 0.03 Å, which is averaged out in the structure that is given."]}, "run_times": {"this_calculation": ["r²SCAN+rVV10 single point with electric field gradients, 2 runs (10 atoms, 196 k-points, spin-polarised): 23 to 25 s each on 16 vCPUs (Intel Xeon)."]}}